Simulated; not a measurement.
{"formula": "CsZn4As3", "space_group": "P4/mmm", "property": "Bader charges", "method": {"name": "r²SCAN, with Bader's analysis of the density", "program": "our DFT code", "known_error": "In our tests on over 100 crystals, our DFT code's and VASP's mean charges of an element differed by 0.01 e in the median, and by about 0.3 e at most, in perchlorates, where our DFT code's match a calculation with all the electrons."}, "notes": ["Sites are numbered by element in the order of the structure's list, and are given only where an element's atoms differ by 0.05 e or more.", "A Bader charge is not an oxidation state: in a salt it's usually smaller, and in an alloy it also counts how the atoms share the space.", "Our own script averages the atoms' charges, and gives any maximum of the density on a bond between two like atoms of a non-metal or metalloid to those atoms."], "caution": "The crystal's structure or ground state is in some doubt; see the notes after the results.", "structure": {"cell": {"a": 4.171, "c": 10.708}, "sites": [["Cs", "1a", 0, 0, 0], ["Zn", "4i", 0, 0.5, 0.3473], ["As", "1b", 0, 0, 0.5], ["As", "2h", 0.5, 0.5, 0.2206]], "relaxed_in": "r²SCAN", "starting_structure": "a measured one from the Crystallography Open Database"}, "values": {"mean_charges_e": {"Cs": 0.77, "Zn": 0.57, "As": -1.02}, "charges_of_unlike_sites_e": {"As1": -1.08, "As2": -0.98}, "mean_basin_volumes_Å3": {"Cs": 36.6, "Zn": 15.0, "As": 29.8}}, "ground_state": {"method": "r²SCAN", "program": "our DFT code", "energy_above_hull_meV_per_atom": 0, "magnetic_order": "none"}, "notes_on_the_results": {"notes": ["The remaining notes are on the crystal's structure and ground state.", "Learned potentials relaxed some other structures of this formula and put them higher, and DFT didn't calculate them, so one may still be lower.", "In r²SCAN, a gap as narrow as this crystal's is often half the real one, or less."]}, "run_times": {"this_property": ["Our DFT code, r²SCAN single point with Bader charges (8 atoms, 196 k-points): 10 s on 4 vCPUs (AMD EPYC)."]}}